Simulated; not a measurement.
{"formula": "Ba3HfP3", "space_group": "P2_1/c", "property": "orbital make-up of the electronic states", "method": {"name": "r²SCAN+rVV10, with Löwdin's projections of the states", "program": "our DFT code", "known_error": "In our tests on 61 crystals, our DFT code and VASP agreed within 0.05 eV on a centre and 1 point on a share nine times in ten, but another choice of orbitals often changes a share by 10 to 60% of itself, and typically moves a centre by 0.1 eV, or by 0.3 for an early metal's d and 0.7 for a metal's p."}, "notes": ["Our DFT code projects the states on free atoms' orbitals, made orthogonal by Löwdin's method, and our own script averages over energy, so counts and shares are approximate.", "A shell's centre is the mean energy of the middle 80% of its filled states, over all its element's atoms, and its marks are the means around their 10% and 90% points. Its count includes its share of the bonds, so a formally empty shell has one too.", "Energies are from the Fermi level, and states are counted down to −17 eV. A shell may have gaps between its marks, so its centre is a mean and needn't be a level. Weight in a distant band can pull a mark far out, and the centre too.", "Densities of states are of both spins, and are converged to about 5%, except beside narrow peaks and in dips. Those at the Fermi level are averaged over about 0.1 eV, so beside a steep edge they take in its tail.", "The rest of the states lies in shells that aren't named, such as most elements' outer s, or in no orbital, as between the atoms. Most metals' empty p shells aren't projected on, so their neighbours' counts and shares take in part of that weight.", "The empty d shell of Ba is projected on for the shares, and not for the counts.", "The d shell of Ba is wide enough to take in part of the neighbours' states, so its weight at the Fermi level can be too high.", "These states are calculated without spin–orbit coupling, which would split Ba 5p and Hf 5d."], "structure": {"cell": {"a": 9.169, "b": 7.85, "c": 12.553, "beta": 93.69}, "sites": [["Ba", "4e", 0.0589, 0.1506, 0.1423], ["Ba", "4e", 0.3368, 0.7113, 0.7961], ["Ba", "4e", 0.393, 0.2286, 0.9287], ["Hf", "4e", 0.1588, 0.5891, 0.0611], ["P", "4e", 0.1034, 0.0538, 0.3828], ["P", "4e", 0.2569, 0.6207, 0.5254], ["P", "4e", 0.3439, 0.0764, 0.6707]], "relaxed_in": "r²SCAN+rVV10", "starting_structure": "a calculated one from the Alexandria database"}, "values": {"filled_shells": {"Ba 5p": {"electrons_per_atom": 6.0, "centre_eV": -14.31, "lower_mark_eV": -14.7, "upper_mark_eV": -13.7}, "Hf 5d": {"electrons_per_atom": 3.1, "centre_eV": null, "lower_mark_eV": null, "upper_mark_eV": -0.2}, "P 3p": {"electrons_per_atom": 4.5, "centre_eV": -2.68, "lower_mark_eV": -3.8, "upper_mark_eV": -2.0}}, "states_at_the_fermi_level_per_eV_per_atom": 0.26, "mean_states_per_eV_per_atom_in_ranges_from_the_fermi_level": {"−1.5 to 0 eV": 0.095, "−0.3 to 0 eV": 0.44, "0 to 0.3 eV": 0.33, "0 to 1.5 eV": 0.67}, "shares_at_the_fermi_level_percent": {"Ba 5d": 45, "Hf 5d": 41, "P 3p": 4, "the rest": 9}, "states_at_the_fermi_level_per_eV_per_atom_of_its_element": {"Ba 5d": 0.27, "Hf 5d": 0.74, "P 3p": 0.026}}, "ground_state": {"method": "r²SCAN+rVV10", "program": "our DFT code", "energy_above_hull_meV_per_atom": 31, "magnetic_order": "none"}, "notes_on_the_results": {"notes": ["Part of Hf 5d lies far down, among the s bands, which pull its lower mark down to −8.3 eV, and can pull its centre too, which comes out at −2.95 eV, so neither is given as a value.", "Within 1.5 eV of the Fermi level the density of states, per eV and atom and averaged over about 0.1 eV, is highest (0.96) at the upper end of that range. Unaveraged, it is under 0.002, as in a gap or a very light band, from about −1.61 to −0.36 eV.", "The remaining notes are on the crystal's structure and ground state.", "The ground state's Fermi level lies about 0.4 eV above a gap of about 1.3 eV, with 4 electrons between them for every 28 atoms."]}, "run_times": {"this_property": ["Our DFT code, r²SCAN+rVV10 single point with density of states, 2 runs (28 atoms, 60 k-points, 378-point k-mesh for the density of states): 5.7 to 7.7 min each on 16 vCPUs (Intel Xeon).", "Of these, the runs added for the analysis of the shells (methods run: r²SCAN+rVV10) used 91 vCPU-minutes.", "Of these, the runs added for the analysis of the Fermi level (methods run: r²SCAN+rVV10) used 2.0 vCPU-hours.", "A calculation may also rest on runs that weren't added for it."]}}